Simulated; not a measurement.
{"formula": "VIBr3", "space_group": "Pmn2_1", "property": "effective masses", "method": {"name": "r²SCAN+U+rVV10 without spin–orbit coupling or phonons, as the bare bands' conductivity masses, averaged over each edge's carriers at 300 K", "program": "The DFT code and BoltzTraP2 26.3.1"}, "notes": ["A carrier's mass is the harmonic mean over directions.", "The distance to the next band is the least at one k-point, among the states within 0.1 eV of the edge.", "A density-of-states mass is that of one band with both spins which would hold as many carriers.", "Spin–orbit coupling on its heavy atoms can change the masses markedly.", "The moments are held in their order, which a real crystal may have lost at 300 K. Another order, even of nearly the same energy, can halve or double a heavy mass.", "These masses can depend strongly on the U, and with the same U two codes differed by a quarter in one of our tests. Real carriers in such a crystal may hop as small polarons, which are left out.", "Coordinates of k are in the reciprocal axes of the conventional cell.", "The remaining notes are on the crystal's structure and ground state.", "In our tests on five chlorides and bromides, the gap in r²SCAN with a U was up to 1.5 eV too narrow.", "r²SCAN+U+rVV10 can choose the wrong magnetic order, or give one to a crystal that really has none.", "A U can give moments to a compound with one d electron that really has none, as it does the metal SrVO₃, and VO₂, whose ions really pair."], "caution": "Some of these results are doubtful; see the notes after them.", "structure": {"cell": {"a": 7.955, "b": 6.88, "c": 6.497}, "sites": [["V", "2a", 0, 0.1851, 0], ["I", "2a", 0, 0.8399, 0.1177], ["Br", "2a", 0, 0.2013, 0.6472], ["Br", "4b", 0.2409, 0.3287, 0.1198]], "relaxed_in": "r²SCAN+U+rVV10 (U = 1 eV on V)", "starting_structure": "a calculated one from the Alexandria database"}, "values": {"electron_mass_mₑ": 4.7, "electron_masses_by_direction_mₑ": {"along b": 4.0, "along a": 4.2, "along c": 6.7}, "electron_density_of_states_mass_mₑ": 4.3, "effective_density_of_conduction_states_at_300_K_per_cm3": 2.2e+20, "conduction_bottom_at": "zone-boundary point k = (0.5, 0.5, 0.5)", "distance_to_the_next_conduction_band_of_its_spin_eV": 0.0, "distance_to_the_conduction_bottom_of_the_other_spin_eV": 1.2, "hole_mass_mₑ": 5.1, "hole_masses_by_direction_mₑ": {"along c": 2.7, "along b": 8.3, "along a": 10}, "hole_density_of_states_mass_mₑ": 3.9, "effective_density_of_valence_states_at_300_K_per_cm3": 2e+20, "valence_top_at": "zone-boundary point k = (0, 0.5, 0)", "distance_to_the_next_valence_band_of_its_spin_eV": 0.0, "distance_to_the_valence_top_of_the_other_spin_eV": 0.66}, "ground_state": {"method": "r²SCAN+U+rVV10", "program": "dft", "energy_above_hull_meV_per_atom": 183, "magnetic_order": "ferromagnetic"}, "notes_on_the_results": {"notes": ["Two bands of one spin meet at the conduction bottom, to within 5 meV.", "The gap of these bands, 0.47 eV, is well under HSE06's, 1.60, but HSE06 can overstate the gaps of such compounds, so either may be the nearer.", "The real crystal may be a metal, without these band edges."], "on_the_method": {"known_error": "We have no test on magnets or on crystals of molecules or on bands as narrow as its electrons' and holes', whose masses depend strongly on the functional and the U, and whose real carriers often hop as small polarons."}}, "run_times": {"this_property": ["r²SCAN+U+rVV10 single point with band energies, 6 runs (10 atoms, 108 k-points, spin-polarised): from 25 s (bands at 36 k-points) to 2.2 min (bands at 320 k-points) on 16 vCPUs (Intel Xeon), summing to 6.0 min.", "BoltzTraP2, band interpolation and Boltzmann transport (10 atoms, 4 bands, 305 irreducible k-points): 3 s on 4 vCPUs (AMD EPYC).", "Together these used 97 vCPU-minutes."]}}